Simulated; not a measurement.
{"formula": "CuHg2AlS4", "space_group": "I-4", "property": "point defect", "of": {"defect": "Sm on Hg's site", "site": ["Hg", "2c", 0, 0.5, 0.25]}, "method": {"name": "r²SCAN supercell at one k-point, searched from several starting structures in PBEsol, corrected for its size, and set against HSE06's band edges, with the 4f electrons of Sm held in the core, as many as Sm³⁺ has", "program": "VASP 6.6.1, with our DFT code for the band edges and the permittivity, and pydefect 0.10.1 for the correction", "known_error": "This sort of defect wasn't checked systematically, but donors' levels deeper than 0.1 eV were 0.4 eV from measured ones on average, and anion vacancies' 0.6 eV; any level at which the 4f shell of Sm gains or loses an electron is missing, and so is any charge that needs one; formation energies were 0.5 eV off for Schottky and Frenkel pairs, nearly all in halides, and a like calculation of neutral oxygen vacancies was 0.8 eV off."}, "notes": ["Only the nearest neighbours are listed, so longer bonds may be left out.", "The remaining notes are on the crystal's structure and ground state.", "r²SCAN puts Cu's and Ag's filled d levels too high, so such a compound's gap is typically 0.6 to 1.1 eV too narrow, and can close."], "caution": "Some of these results are doubtful; see the notes after them.", "structure": {"cell": {"a": 5.648, "c": 10.938}, "sites": [["Cu", "2a", 0, 0, 0], ["Hg", "2b", 0, 0, 0.5], ["Hg", "2c", 0, 0.5, 0.25], ["Al", "2d", 0, 0.5, 0.75], ["S", "8g", 0.2057, 0.2531, 0.8745]], "relaxed_in": "r²SCAN", "starting_structure": "a calculated one from the Alexandria database"}, "values": {"host_band_gap_eV": 1.33, "stable_charges": [1, 0], "transition_levels": [{"charges": "+1/0", "above_valence_band_eV": 1.33, "below_conduction_band_eV": 0.01, "kind": "shallow donor"}], "formation_energy_with_fermi_level_at_valence_band_top_eV": {"+1": 0.21, "0": 1.54, "-1": 3.59}, "formation_energy_with_fermi_level_in_mid_gap_eV": 0.88, "growth_for_these_energies": {"favours_the_defect": "most", "chemical_potentials_from_elements_at_0_K_eV": {"Sm": -5.29, "Hg": 0.0}, "in_equilibrium_with": ["the phases into which the crystal would decompose, in its place", "elemental Hg", "solid HgS from the Materials Project", "solid Sm₂S₃ from the Materials Project"]}}, "ground_state": {"method": "r²SCAN", "program": "our DFT code", "energy_above_hull_meV_per_atom": 16, "magnetic_order": "none"}, "notes_on_the_results": {"notes": ["Charges from +1 to −1 were calculated, in a supercell of 48 atoms whose images lie 10.5 Å apart. There, at one mean-value k-point, away from Γ, VASP relaxed twelve defect structures with PBEsol, and then, with r²SCAN, the best at each charge that the defect held. A relaxation stops, often at its first step in the second functional, once it is predicted to gain under 4 meV more in the first or 8 meV in the second, and that gain is counted. One that runs out of steps may have up to 50 meV left. The size correction (after Kumagai and Oba) uses a static permittivity of 14.1 to 19.0 by axis, from our DFT code's perturbation theory with r²SCAN. That functional gives this crystal a direct gap of only 0.50 eV, so the permittivity is a rough one, from a coarse k-mesh that avoids the points of high symmetry. Of two sites it is on the one that is lowest at a charge of +1, by 0.13 eV in PBEsol. Its other charges were started only there, and on another site its levels may differ.", "Aligned by the mean electrostatic potential, HSE06's valence-band top lies 0.64 eV below r²SCAN's, and its conduction-band bottom 0.18 eV above r²SCAN's, whose gap is 0.51 eV with the supercell's settings. These values leave out spin–orbit coupling, which narrows the ground state's gap by 0.03 eV. Unless it is said below, a deep level stays put while those edges move, so its depth changes by that edge's shift.", "The level (+1/0) is shallow: no deeper state of its electron was found by a search that began in PBEsol, and a hydrogen-like model with a calculated band mass of 0.14 free-electron masses binds it by under 0.01 eV. No negative state was found to be stable in the gap (though the crossing (+1/−1) lies only 0.36 eV inside the conduction band).", "At a charge of +1, it has 4 S at 2.68 Å, where Hg had 4 S at 2.58 Å.", "At a charge of −1 it or the atoms near it can rearrange, but the best such structure that was found misses being stable by 0.72 eV where it comes nearest: it has 5 S at 2.70 to 2.77 Å, where Hg had 4 S at 2.58 Å, and lies 0.5 Å off the site, and one S atom has moved 1.2 Å towards the defect's site.", "The competing phases have Sm only as trivalent, so a real phase with another valence could raise the defect's least cost. These energies put the crystal 16 meV per atom above its competing phases of other formulas, which is within the functional's error, so it is taken as level with them, which narrows the chemical potentials' range or fixes them.", "The 4f electrons of Sm are held in the core, so any band edge, level or trapping that they would bring is left out. At a charge of −1 the extra electrons spread widely from each of the search's usual starting structures that settled in PBEsol, whose conduction band lies too low. So four distorted starting structures were relaxed again at a k-point where that band lies 0.50 eV higher. The lowest structure that kept those electrons localised was relaxed in r²SCAN at the usual k-point, and kept them there too."]}, "run_times": {"this_property": ["Our DFT code, r²SCAN single point (8 atoms, 4×4×4 k-mesh): 11 s on 4 vCPUs (Intel Xeon Platinum 8259CL).", "Our DFT code, HSE06 single point with band energies (8 atoms, 5×5×5 k-mesh, bands at 1 k-point): 36 s on 16 vCPUs (AMD EPYC).", "Our DFT code, r²SCAN single point with band energies (8 atoms, 5×5×5 k-mesh, bands at 4 k-points): 7 s on 4 vCPUs (Intel Xeon).", "Our DFT code, r²SCAN DFPT permittivity and Born charges with their ground state (8 atoms, 4×4×4 k-mesh): 10 min on 4 vCPUs (Intel Xeon Platinum 8259CL).", "Our DFT code, r²SCAN DFPT Γ-point phonons with their ground state (8 atoms, 4×4×4 k-mesh): 30 min on 4 vCPUs (Intel Xeon Platinum 8259CL).", "pydefect, finite-size charge corrections, 13 runs: 2 to 4 s each on 4 vCPUs, summing to 42 s.", "Its runs, timed or not, include those on the perfect crystal, and any on an element, but not those behind its hull of competing phases."]}}